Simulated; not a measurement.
{"series": "Capture at the levels of As_N–Mg_Ga in wurtzite GaN", "what_changes": "the charge", "about": "These values are gathered from the members' own records, and the series may have further members that aren't given here. A pair of members is compared in the methods that have both. The methods disagree on it if two put it in opposite orders, each by more than any stated margin, and it's otherwise too close to tell if one is within that margin. Signs are counted likewise. A percentage is null where the mean size is within the margin. Agreement between methods doesn't show that they're right.", "quantities": [{"quantity": "the level above the valence band, in eV", "methods_and_checks": ["DFT, in supercells of 120 to 224 sites, with the screened hybrid HSE06, r²SCAN with 1/ε∞ of exact exchange (DD-r²SCAN), the middle-range hybrid HISS and plain r²SCAN. Each has its own band edges and its own curves, along the line between the two charges' minima. A small v is a vacancy. HSE06's levels passed their lab check, missing 55 measured ones, mostly in Si, Ge and GaN, by 0.13 eV on average (10% of the gap), while HISS's and r²SCAN's failed it. HSE06's differences within a host missed by 0.14 eV, nearly their own mean size, its only three in oxides were about 0.4 eV too shallow, and no gate oxide or silicon nitride was checked."], "members": [{"member": "(+3/+2)", "note": "+2 is never the stable charge. Its own record has further notes. In As_N–Mg_Ga(+3), Mg has left its site. In As_N–Mg_Ga(+2), Mg has left its site. It's outside the gap in r²SCAN. The search for starts, in HSE06 or r²SCAN, met a state well under its own lowest As_N–Mg_Ga(+3), at this charge or another, in which the host had rearranged further or another defect had formed. That state wasn't taken as a start.", "HSE06": 0.59, "DD-r²SCAN": 0.65, "HISS": 0.8, "r²SCAN": -0.08}, {"member": "(+2/+1)", "note": "+2 is never the stable charge. +1 is never the stable charge. Its own record has further notes. It's outside the gap in r²SCAN.", "HSE06": 0.28, "DD-r²SCAN": 0.49, "HISS": 0.58}, {"member": "(+1/0)", "note": "+1 is never the stable charge. Its own record has further notes. It's outside the gap in r²SCAN.", "HSE06": 0.44, "DD-r²SCAN": 0.49, "HISS": 0.66}, {"member": "(0/-1)", "note": "Its own record has further notes.", "HSE06": 1.31, "DD-r²SCAN": 1.52, "HISS": 1.61, "r²SCAN": 0.86}], "agreement": {"margin": 0.03, "all methods": {"on_each_pair's_order": {"agree": 5, "disagree": 0}}, "DD-r²SCAN against HSE06": {"on_each_member's_sign": {"agree": 4, "disagree": 0}, "on_each_pair's_order": {"agree": 5, "disagree": 0}, "mean_difference": 0.133, "mean_absolute_difference_as_percent_of_the_mean_size": 20.2, "mean_absolute_difference_in_changes_between_members_as_percent_of_their_mean_size": 19.4}, "HISS against HSE06": {"on_each_member's_sign": {"agree": 4, "disagree": 0}, "on_each_pair's_order": {"agree": 6, "disagree": 0}, "mean_difference": 0.258, "mean_absolute_difference_as_percent_of_the_mean_size": 39.3, "mean_absolute_difference_in_changes_between_members_as_percent_of_their_mean_size": 10.8}, "r²SCAN against HSE06": {"on_each_pair's_order": {"disagree": 0}, "mean_difference": -0.56, "mean_absolute_difference_as_percent_of_the_mean_size": 58.9, "mean_absolute_difference_in_changes_between_members_as_percent_of_their_mean_size": 30.6}}}, {"quantity": "the mean of the two charges' relaxation energies, in eV", "methods_and_checks": ["DFT, in supercells of 120 to 224 sites, with the screened hybrid HSE06, r²SCAN with 1/ε∞ of exact exchange (DD-r²SCAN), the middle-range hybrid HISS and plain r²SCAN. Each has its own band edges and its own curves, along the line between the two charges' minima. A small v is a vacancy. These missed their lab check: 20 in HSE06, mostly in GaN, were too large by 0.17 eV on average (53% of their mean), as an offset and not a factor, though changes within a host were good to 28%."], "members": [{"member": "(+3/+2)", "note": "+2 is never the stable charge. Its own record has further notes. In As_N–Mg_Ga(+3), Mg has left its site. In As_N–Mg_Ga(+2), Mg has left its site.", "HSE06": 1.41, "DD-r²SCAN": 1.47, "HISS": 1.68, "r²SCAN": 1.18}, {"member": "(+2/+1)", "note": "+2 is never the stable charge. +1 is never the stable charge. Its own record has further notes.", "DD-r²SCAN": 0.63, "HISS": 0.74}, {"member": "(+1/0)", "note": "+1 is never the stable charge. Its own record has further notes.", "HSE06": 1.4, "DD-r²SCAN": 1.43, "HISS": 1.73}, {"member": "(0/-1)", "note": "Its own record has further notes.", "HSE06": 0.52, "DD-r²SCAN": 0.54, "r²SCAN": 0.44}]}, {"quantity": "the classical barrier to capturing an electron, in eV, where the level is in the gap and the curves give one under 2.5", "methods_and_checks": ["DFT, in supercells of 120 to 224 sites, with the screened hybrid HSE06, r²SCAN with 1/ε∞ of exact exchange (DD-r²SCAN), the middle-range hybrid HISS and plain r²SCAN. Each has its own band edges and its own curves, along the line between the two charges' minima. A small v is a vacancy. These missed their lab check: half of 16 in HSE06 were 0.12 to 2.3 eV where the measured activation energy is under 0.09, so a high one doesn't show that the real capture is slow."], "members": [{"member": "(+3/+2)", "note": "+2 is never the stable charge. Its own record has further notes. In As_N–Mg_Ga(+3), Mg has left its site. In As_N–Mg_Ga(+2), Mg has left its site. HSE06's is 0.3 to 0.6, by where the extension begins. In HSE06 the range of the electron's barrier includes an extension from a point at which two orbitals seem to mix, which tends to be too high."}, {"member": "(+2/+1)", "note": "+2 is never the stable charge. +1 is never the stable charge. Its own record has further notes."}, {"member": "(+1/0)", "note": "+1 is never the stable charge. Its own record has further notes. HSE06's, DD-r²SCAN's and HISS's rest on an extended curve.", "HSE06": 0.05}, {"member": "(0/-1)", "note": "Its own record has further notes."}]}, {"quantity": "the classical barrier to capturing a hole, in eV, where the level is in the gap and the curves give one under 2.5", "methods_and_checks": ["DFT, in supercells of 120 to 224 sites, with the screened hybrid HSE06, r²SCAN with 1/ε∞ of exact exchange (DD-r²SCAN), the middle-range hybrid HISS and plain r²SCAN. Each has its own band edges and its own curves, along the line between the two charges' minima. A small v is a vacancy. These missed their lab check: half of 16 in HSE06 were 0.12 to 2.3 eV where the measured activation energy is under 0.09, so a high one doesn't show that the real capture is slow."], "members": [{"member": "(+3/+2)", "note": "+2 is never the stable charge. Its own record has further notes. In As_N–Mg_Ga(+3), Mg has left its site. In As_N–Mg_Ga(+2), Mg has left its site."}, {"member": "(+2/+1)", "note": "+2 is never the stable charge. +1 is never the stable charge. Its own record has further notes.", "HSE06": 0.04, "DD-r²SCAN": 0.0, "HISS": 0.0}, {"member": "(+1/0)", "note": "+1 is never the stable charge. Its own record has further notes.", "HSE06": 0.0, "DD-r²SCAN": 0.01, "HISS": 0.0}, {"member": "(0/-1)", "note": "Its own record has further notes. HSE06's, DD-r²SCAN's, HISS's and r²SCAN's rest on an extended curve."}]}]}